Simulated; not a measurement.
{"formula": "CaIn2Te4", "space_group": "I422", "property": "band gap under pressure", "method": {"name": "r²SCAN+rVV10, from cells of slightly less and more volume with the shape and atoms relaxed, at 0 K", "program": "dft", "known_error": "In our tests of r²SCAN on nine mostly stiff crystals without moments, the gap's dE/d ln V was on average 1.0 eV from the measured one and its dE/dP 7 meV per GPa, though a soft crystal's error per GPa can be many times that."}, "notes": ["The slopes leave out spin–orbit coupling, which can change them.", "The remaining notes are on the crystal's structure and ground state.", "Without spin–orbit coupling, a narrow gap in r²SCAN+rVV10 of a compound of Sb, Te, Hg or Tl can be too wide as well as too narrow.", "With spin–orbit coupling a gap in r²SCAN+rVV10 is usually too narrow, so it needn't be nearer the real one than the gap without."], "caution": "Some of these results are doubtful; see the notes after them.", "structure": {"cell": {"a": 8.174, "c": 7.059}, "sites": [["Ca", "2a", 0, 0, 0], ["In", "4c", 0, 0.5, 0], ["Te", "8j", 0.3109, 0.8109, 0.25]], "relaxed_in": "r²SCAN+rVV10", "starting_structure": "a calculated one from the Materials Project"}, "values": {"gap_slope_with_pressure_meV_per_GPa": -29.4, "gap_slope_with_log_volume_eV": 0.84, "least_direct_gap_slope_with_log_volume_eV": 0.18, "hydrostatic_bulk_modulus_GPa": 28.7}, "ground_state": {"method": "r²SCAN+rVV10", "program": "dft", "energy_above_hull_meV_per_atom": 65, "band_gap_eV": 1.0, "band_gap_with_spin_orbit_eV": 0.85, "magnetic_order": "none"}, "notes_on_the_results": {"notes": ["With 2% less and more volume (steps of 0.02 in ln V), and the shape and atoms relaxed, the pressure changes by +0.60 and −0.55 GPa, which is a bulk modulus of 28.7 GPa. Each 1% of volume changes a by 0.40% and c by 0.20%.", "The r²SCAN+rVV10 gap changes by −16 meV when squeezed and by +17 meV when stretched, so dE/d ln V is 0.84 eV and dE/dP is −29.4 meV per GPa.", "The least direct gap changes by −3 meV when squeezed and by +4 meV when stretched, so its dE/d ln V is 0.18 eV and its dE/dP is −6.4 meV per GPa.", "A slope of under 1 eV in the volume is within the method's error, so even its sign is unsure.", "The remaining notes are on the crystal's structure and ground state.", "Another structure of this formula, one built by analogy with a form of SrIn₂Te₄, in space group Cccm, lies 31 meV per atom below the crystal."]}, "run_times": {"this_property": ["r²SCAN+rVV10 relaxation in a fixed cell, 5 runs (7 atoms, 192 k-points): from 5 s (1 step) to 27 s (4 steps) on 16 vCPUs, summing to 69 s.", "r²SCAN+rVV10 single point with band energies, 3 runs (7 atoms, 45 k-points): from 14 s (bands at 29 k-points) to 15 s (bands at 30 k-points) on 4 vCPUs (Intel Xeon), summing to 44 s.", "Together these used 21 vCPU-minutes."]}}